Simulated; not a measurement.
{"formula": "CuBS2", "space_group": "I-42d", "property": "pair of antisites", "of": {"defect": "B and Cu on each other's sites", "charge": 0}, "method": {"name": "r²SCAN supercell, relaxed in a fixed cell", "program": "dft", "known_error": "It wasn't checked against measurement; in seven tests a larger cell changed it by up to 0.34 eV, and may change it by more where the two atoms aren't neighbours or leave their sites."}, "notes": ["Two nearby atoms of unlike elements, from among B and Cu, were exchanged in a supercell of 64 atoms that repeats every 10.0 Å, and all atoms were relaxed in the fixed cell.", "Only the neutral defect was calculated, though in a crystal with a gap a charged one may cost less.", "The remaining notes are on the crystal's structure and ground state.", "r²SCAN puts Cu's and Ag's filled d levels too high, so such a compound's gap is typically 0.6 to 1.1 eV too narrow, and can close."], "values": {"energy_to_exchange_two_nearby_atoms_eV": 2.48}, "structure": {"cell": {"a": 4.988, "c": 9.041}, "sites": [["Cu", "4a", 0, 0, 0], ["B", "4b", 0, 0, 0.5], ["S", "8d", 0.303, 0.25, 0.125]], "relaxed_in": "r²SCAN", "starting_structure": "a calculated one from the Materials Project"}, "ground_state": {"method": "r²SCAN", "program": "dft", "energy_above_hull_meV_per_atom": 0, "magnetic_order": "none"}, "notes_on_the_results": {"notes": ["The cheapest pair is B–Cu (3.37 Å), whose exchange takes 2.48 eV.", "The mean distance to the atoms that were nearest to each site goes from 1.95 to 2.19 Å with Cu on B's site and from 2.26 to 2.00 Å with B on Cu's site. The distances that shorten by 0.4 Å or more, to under 3.6 Å, are 1 B–Cu from 3.37 to 2.85 Å, 1 B–Cu from 3.53 to 3.08 Å, 3 S–S from 3.58 to 3.14 Å, 2 S–S from 3.92 to 3.41 Å and 1 B–S from 3.92 to 3.35 Å. One B atom moves by 0.7 Å.", "The crystal's gap in r²SCAN is 1.95 eV, and the swap leaves no level deep in it, and no free electrons or holes. Its empty levels lie down to about 0.2 eV under the conduction band, and its filled levels lie up to about 0.2 eV above the valence band.", "A learned potential (PET-OMat) gave DFT its first guesses, and found no other low minimum by pushing the atoms around this pair, leaving aside any in which it goes back. Also relaxed: B–Cu (3.53 Å), 0.11 eV higher."]}, "run_times": {"this_property": ["The learned potential PET-OMat, relaxations of a supercell with an antisite pair (64 atoms, 2 defect positions): 28 s on 16 vCPUs (Intel Xeon).", "r²SCAN relaxation in a fixed cell, 3 runs (64 atoms, 9 k-points): from 81 s (5 steps) to 3.8 min (6 steps) on 16 vCPUs (AMD EPYC), summing to 6.7 min.", "r²SCAN single point, 6 runs (64 atoms): from 26 s (16 k-points) to 73 s (9 k-points, spin-polarised) on 16 vCPUs (AMD EPYC), summing to 6.0 min.", "r²SCAN single point, 2 runs (8 atoms): 2 s (72 k-points) and 3 s (128 k-points) on 4 vCPUs (AMD EPYC).", "Together these used 3.5 vCPU-hours.", "Its runs, timed or not, include those on the perfect crystal."]}}